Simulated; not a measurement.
{"material": "amorphous Si₆₅B₃₅ oxynitride with 38% N", "family": "silicate glasses and oxynitrides", "design": {"base": "Si", "second": "B", "second_percent": 35, "third": null, "third_percent": 0, "fourth": null, "fourth_percent": 0, "nitrogen": 38}, "nominal_atomic_percent": {"B": 13.81, "N": 23.0, "O": 37.53, "Si": 25.66}, "method": "One cell of this glass, which learned potentials quenched from the melt and DFT then relaxed. One cell's values scatter about the glass's. Springs kept the hot anions from pairing. So fast a quench leaves more disorder than a real glass has, and the composition may really crystallise or unmix. VASP then calculated the cells in r²SCAN+rVV10 at one k-point, without spin. A cell counts as relaxed if no force is over 0.15 eV/Å. A learned potential proposes how the ions follow a strain or a field, and directions in which it slides are pinned. That can leave one cell's modulus a fifth too high. The moduli are Voigt's averages, an upper bound. Neighbours are counted within 1.32 times the cation's usual distance to its three nearest anions, and their means are over the cations. The mean bond length averages each kind of bond's median. The formation energy is from the elements' crystals and molecules, whose runs had their own cutoff and k-meshes, with no correction. The electrons' responses are plain r²SCAN's. The spectrum is of independent electrons on a finer mesh, with the empty bands raised by HSE06's shift. Tauc's line is fitted where α is 30,000 to 200,000 per cm, and no gap is given where it ends well below the cells' lowest transitions. The index is at 633 nm, from ε∞ in a finite field, with that spectrum's dispersion.", "check_against_measurements": {"summary": "Against measurements on dense films and bulk glasses of oxides and oxynitrides, this method's mean error, and its root-mean-square error in a change, were: density 1% low and 5% (45 cases); Young's modulus 18% low and 21% (29 cases); index 1% high and 3% (34 cases); dielectric constant κ 3% low and 37% (76 cases); Tauc gap 13% low and 23% (31 cases, and 1 with no value). Over amorphous materials of all sorts, they were 1% high and 2% for 50 bond lengths, and 1% high and 13% for 53 coordination numbers. No formation energy or thermal conductivity was compared.", "properties": {"density": {"bar": "met", "least_change_taken_as_resolved": "12%"}, "Young's modulus": {"bar": "missed, with an error in a change of 21% (23% among films), against a bar of 11% and 64% for predicting no change", "least_change_taken_as_resolved": "26%"}, "refractive index": {"bar": "missed, with an error in a change of 4.1% among films, against a bar of 3.5% and 19% for predicting no change", "least_change_taken_as_resolved": "7%"}, "dielectric constant κ": {"bar": "missed, with an error in a change of 37% (45% among films), against a bar of 15% and 90% for predicting no change", "least_change_taken_as_resolved": "57%"}, "Tauc gap": {"bar": "missed, with an error in a change of 23%, against a bar of 9% and 39% for predicting no change", "least_change_taken_as_resolved": "26%"}, "mean bond length": {"bar": "missed, with an error in a change of 2.7% among films, against a bar of 2% and 22% for predicting no change", "least_change_taken_as_resolved": "4%"}, "mean coordination number": {"bar": "missed, with an error in a change of 13% (15% among films), against a bar of 10% and 69% for predicting no change", "least_change_taken_as_resolved": "17%"}}}, "caution": "Some of these results are doubtful; see the notes after them.", "atoms_in_the_cell": {"B": 13, "N": 23, "O": 37, "Si": 26}, "density_g_per_cm3": 2.51, "youngs_modulus_gpa": 125.836, "mean_coordination": 3.692, "mean_bond_length_angstrom": 1.61, "formation_energy_ev_per_atom": -2.034, "static_dielectric_constant": 5.359, "refractive_index": 1.689, "tauc_gap_ev": 5.686, "bulk_modulus_gpa": 92.485, "shear_modulus_gpa": 49.416, "electronic_dielectric_constant": 2.801, "hse06_gap_between_levels_at_gamma_ev": 5.153, "failures": [], "structure_from_the_learned_potential": {"cubic_cell_side_angstrom": 10.601, "positions_angstrom": {"B": [[6.302, 5.459, 3.009], [5.993, 2.311, 6.216], [7.264, 0.306, 5.216], [8.268, 4.062, 2.108], [6.025, 1.671, 0.592], [1.957, 7.219, 9.593], [6.038, 5.393, 8.658], [2.679, 2.793, 5.918], [9.283, 10.135, 4.195], [0.287, 6.69, 0.477], [10.337, 6.627, 8.726], [8.539, 7.257, 10.447], [7.105, 3.79, 10.231]], "N": [[7.202, 1.4, 1.404], [3.276, 2.471, 9.245], [6.373, 0.117, 4.066], [1.195, 6.788, 8.463], [0.315, 5.077, 5.621], [9.012, 0.689, 3.353], [7.491, 8.166, 9.916], [7.172, 1.386, 6.138], [6.047, 2.758, 10.174], [9.273, 3.1, 2.545], [9.844, 2.454, 5.545], [9.352, 6.238, 7.715], [1.726, 2.771, 6.984], [8.088, 3.793, 0.681], [9.837, 6.756, 10.066], [7.306, 4.803, 9.169], [2.695, 4.286, 0.744], [8.416, 9.905, 5.292], [3.286, 0.274, 3.053], [5.018, 5.282, 3.704], [7.045, 9.242, 2.213], [0.406, 7.877, 6.216], [4.492, 8.435, 3.447]], "O": [[0.977, 1.993, 3.489], [6.088, 6.675, 2.325], [3.308, 7.363, 9.686], [6.576, 8.045, 4.836], [3.313, 6.771, 1.799], [5.646, 2.969, 5.063], [4.927, 0.857, 0.789], [7.417, 4.73, 2.962], [5.27, 8.052, 0.558], [0.984, 0.797, 8.749], [3.306, 0.398, 7.666], [0.714, 2.92, 10.0], [8.192, 7.044, 1.16], [8.782, 7.019, 5.221], [4.383, 9.871, 5.638], [9.532, 1.312, 0.078], [2.098, 9.227, 4.737], [3.306, 3.948, 5.537], [7.909, 3.727, 6.905], [1.356, 7.532, 0.198], [9.181, 1.636, 8.155], [0.938, 7.048, 3.81], [7.641, 8.414, 7.27], [2.957, 8.477, 7.359], [5.352, 9.238, 8.142], [5.945, 6.669, 8.208], [2.874, 1.634, 5.224], [5.31, 2.419, 7.406], [2.178, 5.004, 3.4], [4.902, 4.645, 8.681], [3.692, 2.895, 3.19], [3.132, 9.489, 0.759], [2.377, 1.517, 0.966], [2.589, 6.453, 5.786], [10.292, 9.316, 3.829], [0.51, 5.826, 1.487], [10.107, 3.904, 7.938]], "Si": [[4.435, 3.786, 4.341], [8.617, 4.703, 8.029], [3.684, 7.994, 0.533], [6.581, 8.153, 8.451], [2.305, 1.566, 8.143], [4.54, 6.805, 2.981], [8.694, 2.238, 1.109], [1.563, 5.795, 4.673], [4.055, 9.644, 7.222], [1.876, 7.386, 6.965], [6.121, 9.052, 3.655], [7.908, 8.317, 5.708], [8.571, 2.195, 6.714], [3.549, 9.653, 4.233], [2.065, 5.312, 1.785], [9.982, 6.482, 6.164], [2.265, 2.898, 0.004], [3.476, 0.377, 1.341], [4.854, 3.019, 8.883], [7.419, 0.292, 2.659], [10.37, 1.732, 9.336], [9.938, 2.122, 3.795], [0.73, 8.42, 4.63], [0.268, 3.558, 6.502], [2.598, 1.736, 3.606], [6.868, 8.059, 0.972]]}}, "structure_relaxed_by_dft": {"cubic_cell_side_angstrom": 10.57, "positions_angstrom": {"B": [[6.302, 5.461, 2.987], [5.968, 2.313, 6.202], [7.243, 0.314, 5.209], [8.273, 4.079, 2.084], [5.994, 1.663, 0.586], [1.947, 7.161, 9.562], [6.005, 5.375, 8.62], [2.681, 2.783, 5.901], [9.262, 10.105, 4.171], [0.263, 6.631, 0.482], [10.299, 6.593, 8.686], [8.512, 7.189, 10.424], [7.081, 3.775, 10.196]], "N": [[7.165, 1.408, 1.411], [3.249, 2.457, 9.227], [6.356, 0.127, 4.056], [1.187, 6.751, 8.431], [0.326, 5.065, 5.595], [8.988, 0.691, 3.332], [7.452, 8.083, 9.902], [7.143, 1.385, 6.133], [6.021, 2.746, 10.144], [9.267, 3.109, 2.534], [9.813, 2.445, 5.532], [9.313, 6.225, 7.672], [1.721, 2.749, 6.956], [8.077, 3.784, 0.666], [9.801, 6.685, 10.028], [7.27, 4.787, 9.139], [2.708, 4.303, 0.718], [8.394, 9.88, 5.269], [3.28, 0.275, 3.036], [5.017, 5.283, 3.684], [7.016, 9.209, 2.206], [0.416, 7.852, 6.191], [4.466, 8.421, 3.443]], "O": [[0.99, 2.016, 3.493], [6.063, 6.677, 2.281], [3.297, 7.316, 9.655], [6.54, 8.021, 4.839], [3.294, 6.754, 1.789], [5.636, 2.99, 5.054], [4.903, 0.833, 0.764], [7.413, 4.738, 2.941], [5.239, 8.055, 0.555], [0.964, 0.779, 8.735], [3.301, 0.396, 7.657], [0.696, 2.919, 9.974], [8.193, 6.999, 1.185], [8.762, 7.007, 5.175], [4.395, 9.844, 5.636], [9.504, 1.284, 0.107], [2.092, 9.257, 4.764], [3.279, 3.952, 5.504], [7.879, 3.736, 6.867], [1.341, 7.465, 0.202], [9.136, 1.648, 8.155], [1.009, 7.046, 3.793], [7.63, 8.395, 7.251], [2.953, 8.454, 7.356], [5.347, 9.218, 8.141], [5.929, 6.642, 8.138], [2.9, 1.627, 5.204], [5.272, 2.417, 7.382], [2.208, 4.987, 3.389], [4.864, 4.634, 8.665], [3.708, 2.89, 3.164], [3.082, 9.463, 0.739], [2.358, 1.53, 0.98], [2.612, 6.435, 5.783], [10.27, 9.28, 3.805], [0.491, 5.78, 1.509], [10.071, 3.896, 7.918]], "Si": [[4.426, 3.791, 4.321], [8.582, 4.702, 8.002], [3.66, 7.976, 0.521], [6.567, 8.119, 8.428], [2.285, 1.549, 8.129], [4.515, 6.8, 2.97], [8.668, 2.228, 1.128], [1.594, 5.772, 4.666], [4.053, 9.617, 7.217], [1.881, 7.36, 6.955], [6.097, 9.034, 3.654], [7.89, 8.296, 5.688], [8.539, 2.195, 6.701], [3.544, 9.649, 4.236], [2.058, 5.299, 1.779], [9.954, 6.464, 6.125], [2.25, 2.907, 0.01], [3.452, 0.374, 1.327], [4.822, 3.006, 8.864], [7.389, 0.287, 2.649], [10.328, 1.715, 9.331], [9.915, 2.123, 3.783], [0.753, 8.411, 4.614], [0.272, 3.549, 6.488], [2.606, 1.737, 3.588], [6.838, 7.987, 1.001]]}}, "notes_on_the_results": {"known_limit": "Over the 6 cells of amorphous Si₆₅B₃₅ oxynitride with 38% N, 6 of the 83 B atoms have only two neighbours. The learned potential's fast quench often leaves such atoms, so boron's coordination here, and the properties that depend on it, needn't be a real glass's."}, "run_times": ["melt and quench on the learned potential PET-MAD-S 1.6 (with VASP's single points, to correct its pressure), 6 runs (96 to 104 atoms): 5,466 to 6,315 s each on 4 vCPUs (AMD EPYC).", "r²SCAN+rVV10 relaxation in VASP, 6 runs (96 to 104 atoms): 154 to 543 s each on 16 vCPUs (AMD EPYC, Intel Xeon).", "r²SCAN response to a field in VASP, 4 runs (96 to 104 atoms): 550 to 1,084 s each on 16 vCPUs (AMD EPYC, Intel Xeon).", "r²SCAN+rVV10 force constants in VASP, 4 runs (96 to 104 atoms): 330 to 484 s each on 16 vCPUs (AMD EPYC).", "r²SCAN+rVV10 elastic constants in VASP, 6 runs (96 to 104 atoms): 383 to 1,406 s each on 16 vCPUs (AMD EPYC, Intel Xeon).", "HSE06 levels in VASP, 4 runs (96 to 104 atoms): 71 to 115 s each on 16 vCPUs (AMD EPYC).", "r²SCAN optical spectrum in VASP, 4 runs (96 to 104 atoms): 497 to 947 s each on 16 vCPUs (AMD EPYC).", "r²SCAN response to a field in VASP (again, by damped steps, as the Born charges had missed their sum rule) (96 atoms): 726 s on 16 vCPUs (AMD EPYC)."]}